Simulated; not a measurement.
{"formula": "CaY2VO6", "space_group": "P1", "property": "a calculation that gave no result", "of": {"calculation": "magnetocrystalline anisotropy", "settings": {"functional": "r2SCAN", "self-consistent": false}}, "method": {"name": "magnetocrystalline anisotropy, for the crystal as relaxed in r²SCAN+U (U = 1 eV on V)", "program": "dft"}, "notes": ["The remaining notes are on the crystal's structure and ground state.", "r²SCAN+U can choose the wrong magnetic order, or give one to a crystal that really has none.", "A U can give moments to a compound with one d electron that really has none, as it does the metal SrVO₃, and VO₂, whose ions really pair."], "caution": "The crystal's structure or ground state is in some doubt; see the notes after the results.", "structure": {"cell": {"a": 5.537, "b": 5.591, "c": 5.771, "alpha": 91.2, "beta": 117.74, "gamma": 119.62}, "sites": [["Ca", "1a", 0, 0, 0], ["Y", "1a", 0.5514, 0.273, 0.8287], ["Y", "1a", 0.5636, 0.7853, 0.3396], ["V", "1a", 0.976, 0.4855, 0.4646], ["O", "1a", 0.0673, 0.3938, 0.1976], ["O", "1a", 0.0703, 0.2265, 0.6615], ["O", "1a", 0.442, 0.8372, 0.6651], ["O", "1a", 0.5185, 0.1246, 0.1876], ["O", "1a", 0.8072, 0.675, 0.192], ["O", "1a", 0.8353, 0.5899, 0.6559]], "relaxed_in": "r²SCAN+U (U = 1 eV on V)", "starting_structure": "a calculated one from the Alexandria database"}, "ground_state": {"method": "r²SCAN+U", "program": "dft", "energy_above_hull_meV_per_atom": 104, "magnetic_order": "ferromagnetic", "kind_of_order_is_decided_in_this_method": false}, "notes_on_the_results": {"notes": ["The anisotropy is not settled, since second variation couldn't be solved, and self-consistent runs alone aren't made for an order of so low a symmetry. The finest k-mesh has 125 points, with a smearing of 0.05 eV.", "The remaining notes are on the crystal's structure and ground state.", "The magnetic order is undecided, since the lowest states are too close to rank with confidence.", "The gap depends on the order: in r²SCAN+U and on the same k-points, another state, with opposed spins and no net moment, has a gap that is 0.09 eV wider."]}, "run_times": {"this_calculation": ["r²SCAN single point with force-theorem magnetic anisotropy, stopped by an error (10 atoms, 4×4×4 k-mesh, spin-polarised): 30 s on 16 vCPUs (AMD EPYC).", "r²SCAN single point (10 atoms, 4×4×4 k-mesh, spin-polarised): 41 s on 4 vCPUs (AMD EPYC).", "r²SCAN single point (10 atoms, 5×5×5 k-mesh, spin-polarised): 25 s on 16 vCPUs (AMD EPYC).", "pymatgen, Ewald sums of magnetic dipoles: 1 s on 4 vCPUs (AMD EPYC).", "Together these used 17 vCPU-minutes."]}}